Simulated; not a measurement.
{"formula": "Ag2Mo2O7", "space_group": "P-1", "property": "point defect", "of": {"defect": "Ta on Mo's site", "site": ["Mo", "2i", 0.2408, 0.7295, 0.0433]}, "method": {"name": "DD-RSH-CAM supercell at one k-point, with the atoms held where r²SCAN left them after a search in PBEsol, and corrected for its size", "program": "VASP 6.6.1, with our DFT code for the band gap and the permittivities, and pydefect 0.10.1 for the correction", "known_error": "Four deep acceptors' levels were 0.4 to 1.2 eV deeper than measured."}, "notes": ["Charges from +1 to −1 were calculated, in a supercell of 88 atoms whose images lie 10.0 Å apart. There, at one mean-value k-point, away from Γ, VASP relaxed eleven defect structures with PBEsol, and then, with r²SCAN, the best at each charge that the defect held. A relaxation stops, often at its first step in the second functional, once it is predicted to gain under 4 meV more in the first or 8 meV in the second, and that gain is counted. One that runs out of steps may have up to 50 meV left. The size correction (after Kumagai and Oba) uses a static permittivity of 10 to 24 by axis. Of two sites it is on the one that is lowest at a charge of −1, by 0.31 eV in PBEsol. Its other charges were started only there, and on another site its levels may differ.", "VASP then ran DD-RSH-CAM on four of the defect's structures and on the perfect cell, with the atoms held. Those are the states that were stable in r²SCAN or might become so, with any other spin that lay lowest in PBEsol but that neither of the two could hold, and the hybrid hasn't tested any other charge. The valence-band top is the perfect cell's highest level, moved by r²SCAN's step from its k-point to the true top, and the gap of 4.1 eV is DD-RSH-CAM's by our DFT code. DD-RSH-CAM's share of exact exchange falls from 100% at short range to 18% at long range, which is the inverse of the crystal's electronic permittivity, and is half way between at 0.3 Å. Where a band edge is made of d levels whose shell isn't full, DD-RSH-CAM's gap can be far too wide: by 1 to 3 eV in the monoxides from MnO to NiO (Liu et al., 2020, J. Phys.: Condens. Matter 32, 015502). In our tests it is 0.7 eV too wide in TiO₂, whose shell is empty, and in LiCoO₂, whose cobalt has no moment, it is 6.5 eV where HSE06 gives 4.2.", "Where Ta has a partly filled d or f shell, its levels are less sure, since its structures and spins come from semilocal functionals, and a hybrid too can misplace such a shell.", "This Ta has no valence electron left to give once the defect's charge is −1, so at +1 the further holes are on the host's atoms. Only the nearest neighbours are listed, so longer bonds may be left out.", "The remaining notes are on the crystal's structure and ground state.", "r²SCAN puts Cu's and Ag's filled d levels too high, so such a compound's gap is typically 0.8 to 1.5 eV too narrow, and can close."], "caution": "Some of these results are doubtful; see the notes after them.", "structure": {"cell": {"a": 6.07, "b": 7.523, "c": 7.672, "alpha": 111.51, "beta": 92.5, "gamma": 113.14}, "sites": [["Ag", "2i", 0.2061, 0.2135, 0.2255], ["Ag", "2i", 0.2266, 0.7286, 0.5428], ["Mo", "2i", 0.2408, 0.7295, 0.0433], ["Mo", "2i", 0.3293, 0.3247, 0.7472], ["O", "2i", 0.075, 0.3789, 0.8928], ["O", "2i", 0.1388, 0.7502, 0.8383], ["O", "2i", 0.1669, 0.0537, 0.6667], ["O", "2i", 0.2501, 0.3902, 0.5647], ["O", "2i", 0.3571, 0.6409, 0.2682], ["O", "2i", 0.374, 0.9904, 0.2174], ["O", "2i", 0.4955, 0.3347, 0.0329]], "relaxed_in": "r²SCAN", "starting_structure": "a measured one from the Crystallography Open Database"}, "values": {"host_band_gap_eV": 4.07, "stable_charges": [1, -1], "further_charges_may_be_stable": true, "transition_levels": [{"charges": "+1/-1", "above_valence_band_eV": 1.18, "below_conduction_band_eV": 2.89}]}, "ground_state": {"method": "r²SCAN", "program": "our DFT code", "energy_above_hull_meV_per_atom": 0, "magnetic_order": "none"}, "notes_on_the_results": {"notes": ["As the Fermi level rises through the gap, the defect's charge goes from +1 to −1. (+1/−1) lies 1.18 eV above the valence-band top and 2.89 eV below the conduction-band bottom. It takes more than one electron at once, but there the charge 0 lies 0.09 eV higher, so near that a negative U isn't shown.", "Counting from the valence-band top, the study from r²SCAN's energies, in HSE06's gap of 3.1 eV, has (0/−1) at 0.97 eV. That puts (0/−1) 2.11 eV below HSE06's conduction-band bottom.", "At a charge of −1, it has 6 O at 1.84 to 2.24 Å, where Mo had 6 O at 1.74 to 2.24 Å. At a charge of +1, it has 6 O at 1.92 to 2.00 Å, where Mo had 4 O at 1.74 to 1.93 Å, and lies 0.4 Å off the site, and one O atom has moved 0.9 Å off its site.", "At a charge of 0, DD-RSH-CAM leaves a force of 1.4 eV/Å, net of any in the perfect cell, on an atom of a localised state that misses being stable by 0.09 eV, so that state might gain up to some tenths of an eV by relaxing.", "Another form of this crystal is 2 meV per atom lower, so this one may be unstable to a distortion that this supercell can't hold."]}, "run_times": {"this_property": ["Our DFT code, r²SCAN DFPT permittivity and Born charges with their ground state (22 atoms, 64 k-points, further k-points of its own for the field's response): 39 s on 16 vCPUs (Intel Xeon).", "Our DFT code, RPA@r²SCAN dielectric matrix at one q-point with its ground state (22 atoms, 2 k-points, 1,220 empty bands, 150 eV screening cutoff): 41 s on 16 vCPUs (AMD EPYC).", "Our DFT code, DD-RSH-CAM single point (22 atoms, 36 k-points): 2.7 min on 16 vCPUs (Intel Xeon).", "Our DFT code, DD-RSH-CAM's screened stand-in single point with band energies (22 atoms, 36 k-points, bands at 2 k-points): 3.2 min on 16 vCPUs (AMD EPYC).", "Our DFT code, r²SCAN single point (22 atoms, 36 k-points): 15 s on 4 vCPUs (AMD EPYC).", "Our DFT code, HSE06 single point with band energies (22 atoms, 36 k-points, bands at 2 k-points): 2.8 min on 16 vCPUs (AMD EPYC).", "Our DFT code, r²SCAN single point with band energies (22 atoms, 64 k-points, bands at 4 k-points): 10 s on 16 vCPUs (AMD EPYC).", "Our DFT code, r²SCAN DFPT Γ-point phonons, permittivity and Born charges with their ground state (22 atoms, 64 k-points, further k-points of its own for the field's response): 92 s on 16 vCPUs (AMD EPYC).", "pydefect, finite-size charge corrections, 20 runs: 2 to 4 s each on 4 vCPUs, summing to 61 s.", "Its runs, timed or not, include those on the perfect crystal, and the semilocal search for the defect's structures."]}}